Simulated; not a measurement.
{"formula": "Ba2SrI6", "space_group": "P-62m", "property": "phonon spectrum", "method": {"name": "harmonic phonons by finite displacements in r²SCAN+rVV10", "program": "The DFT code for the forces and phonopy 4.13 for the interpolation, with our own scripts for the force constants and sums", "known_error": "In our tests of r²SCAN on insulators without moments, the highest optical frequency at Γ, without any longitudinal shift, was typically 1.3% from the measured one (91 crystals) and the entropy at 298 K 1.2% (62), with nine in ten within about 6 and 4%, but one soft polar mode was 30% too low."}, "notes": ["The force constants are from frozen waves at 4 distinct wavevectors, on a superlattice that is at least 9 Å across.", "The LO–TO splitting is from Born charges and ε∞ found by perturbation theory with r²SCAN.", "The optical frequencies at Γ are without the shift of the longitudinal modes.", "On a superlattice under 10 Å across the displacements may be off by 5% or more, since it has few of the long waves on which they rest.", "The sums over the modes are given whether or not the crystal survives to each temperature, and leave out anharmonicity and thermal expansion.", "An instability between the calculated wavevectors could be missed, as could a weak one to a uniform strain.", "The Debye temperature is that of a Debye spectrum with the same mean frequency, and can lie far from the usual one, which rests on the sound waves.", "The dispersion's lines are in the reciprocal axes of the conventional cell, and run from Γ up to the wave that doubles the primitive cell. A point with * is interpolated, which is least sure for the lowest branches, and can make a real mode imaginary. At ζ = 0 the longitudinal modes have their shift for that direction. On a superlattice under 10 Å across, a low mode with * can be off by half or more, as one was in our test of HfVGe.", "The values leave out spin–orbit coupling.", "The remaining notes are on the crystal's structure and ground state.", "The gap of a halide in r²SCAN+rVV10 is typically 25 to 35% too narrow, by our tests.", "With spin–orbit coupling a gap in r²SCAN+rVV10 is usually too narrow, so it needn't be nearer the real one than the gap without."], "structure": {"cell": {"a": 9.13, "c": 4.961}, "sites": [["Ba", "2c", "1/3", "2/3", 0], ["Sr", "1b", 0, 0, 0.5], ["I", "3f", 0.2505, 0, 0], ["I", "3g", 0.5934, 0, 0.5]], "relaxed_in": "r²SCAN+rVV10", "starting_structure": "a calculated one from the Materials Project"}, "values": {"has_imaginary_modes": false, "highest_frequency_cm-1": 140, "optical_frequencies_at_gamma_cm-1": [46, 49, 52, 58, 58, 61, 66, 66, 67, 67, 74, 74, 76, 76, 80, 86, 86, 90, 101, 101, 108, 108, 112, 119], "highest_longitudinal_frequency_at_gamma_cm-1": 140, "frequencies_at_zone_boundary_cm-1": {"A": [16, 16, 46, 46, 55, 56, 56, 56, 56, 66, 68, 68, 68, 69, 69, 74, 74, 80, 91, 93, 95, 95, 100, 100, 108, 108, 135], "L": [27, 33, 44, 45, 50, 53, 55, 56, 59, 60, 60, 61, 65, 69, 70, 75, 80, 92, 92, 95, 96, 97, 98, 101, 104, 108, 133], "M": [32, 34, 35, 35, 39, 48, 53, 54, 55, 61, 62, 63, 67, 68, 73, 73, 79, 84, 86, 98, 99, 103, 108, 108, 118, 123, 126]}, "dispersion_cm-1": {"(ζ, 0, 0)": {"ζ = 0": [0, 0, 0, 46, 49, 52, 58, 59, 61, 66, 67, 67, 70, 74, 74, 76, 80, 83, 86, 87, 90, 101, 106, 108, 112, 119, 134], "ζ = 1/4*": [17, 19, 30, 45, 46, 48, 51, 59, 60, 61, 64, 64, 67, 71, 74, 77, 79, 82, 87, 95, 99, 101, 105, 109, 115, 118, 132], "ζ = 1/2": [32, 34, 35, 35, 39, 48, 53, 54, 55, 61, 62, 63, 67, 68, 73, 73, 79, 84, 86, 98, 99, 103, 108, 108, 118, 123, 126]}, "(ζ, ζ, 0)": {"ζ = 0": [0, 0, 0, 46, 49, 52, 58, 59, 61, 66, 67, 67, 70, 74, 74, 76, 80, 83, 86, 87, 90, 101, 106, 108, 112, 119, 134], "ζ = 1/3*": [30, 33, 33, 39, 39, 40, 56, 59, 59, 62, 63, 63, 66, 66, 70, 81, 81, 82, 82, 90, 98, 107, 107, 118, 118, 118, 125], "ζ = 1/2": [32, 34, 35, 35, 39, 48, 53, 54, 55, 61, 62, 63, 67, 68, 73, 73, 79, 84, 86, 98, 99, 103, 108, 108, 118, 123, 126]}, "(0, 0, ζ)": {"ζ = 0": [0, 0, 0, 49, 52, 52, 58, 58, 61, 66, 66, 67, 67, 74, 74, 76, 76, 86, 86, 90, 96, 101, 101, 108, 108, 112, 140], "ζ = 1/4*": [28, 28, 41, 41, 43, 52, 56, 56, 60, 63, 63, 63, 69, 71, 71, 78, 78, 86, 91, 93, 93, 99, 99, 107, 108, 108, 138], "ζ = 1/2": [16, 16, 46, 46, 55, 56, 56, 56, 56, 66, 68, 68, 68, 69, 69, 74, 74, 80, 91, 93, 95, 95, 100, 100, 108, 108, 135]}}, "density_of_states": {"bin_width_cm-1": 10, "percent_of_modes": [0, 1, 4, 6, 9, 15, 17, 10, 9, 11, 11, 4, 2, 3]}, "mean_frequency_cm-1": 73, "mean_frequency_by_element_cm-1": {"Ba": 71, "Sr": 89, "I": 71}, "debye_temperature_of_the_mean_frequency_K": 141, "widest_gap_cm-1": 0, "zero_point_energy_meV_per_atom": 13.6, "vibrational_free_energy_meV_per_atom": {"50 K": 11, "100 K": 1, "200 K": -36, "298 K": -86, "600 K": -281, "1000 K": -601}, "vibrational_entropy_J_per_K_mol_atoms": {"50 K": 12.7, "100 K": 26.8, "200 K": 43.1, "298 K": 52.9, "600 K": 70.2, "1000 K": 83.0}, "isochoric_heat_capacity_J_per_K_mol_atoms": {"50 K": 17.3, "100 K": 22.5, "200 K": 24.3, "298 K": 24.7, "600 K": 24.9, "1000 K": 24.9}, "isochoric_specific_heat_at_298_K_J_per_g_K": 0.197, "mean_on_site_force_constant_N_per_m": {"Ba": 46, "Sr": 47, "I": 43}, "rms_displacement_along_one_axis_at_298_K_Å": {"Ba": 0.132, "Sr": 0.153, "I": 0.141}, "rms_displacement_along_one_axis_at_0_K_Å": {"Ba": 0.045, "Sr": 0.052, "I": 0.047}, "rms_displacement_by_axis_at_298_K_Å": {"Ba": {"c": 0.139, "perpendicular to c": 0.129}, "Sr": {"c": 0.118, "perpendicular to c": 0.168}, "I": {"c": 0.146, "perpendicular to c": 0.138}}}, "ground_state": {"method": "r²SCAN+rVV10", "program": "dft", "energy_above_hull_meV_per_atom": 0, "magnetic_order": "none"}, "notes_on_the_results": {"notes": ["The zone's boundary is listed only where a wave doubles the cell. The softest mode there has 79% of its kinetic energy on I and 21% on Sr. Sr moves furthest.", "The spectrum has no gap wider than 6 cm⁻¹."]}, "run_times": {"this_property": ["r²SCAN+rVV10 single point (9 atoms, 72 k-points): 24 s on 4 vCPUs (Intel Xeon).", "r²SCAN+rVV10 single point, 28 runs: from 12 s (9 atoms, 72 k-points) to 43 s (18 atoms, 36 k-points) on 16 vCPUs (Intel Xeon), summing to 13 min.", "r²SCAN DFPT permittivity and Born charges with their ground state (9 atoms, 45 k-points, further k-points of its own for the field's response): 22 s on 16 vCPUs (Intel Xeon).", "phonopy, phonon spectrum and thermal properties from given force constants (9 atoms): 2 s on 4 vCPUs (Intel Xeon).", "phonopy, phonon density of states from given force constants (9 atoms): 1 s on 4 vCPUs (Intel Xeon).", "phonopy, phonon dispersion from given force constants (9 atoms): 2 s on 4 vCPUs (Intel Xeon).", "Together these used 3.5 vCPU-hours."]}}